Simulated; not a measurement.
{"formula": "CrV2O6", "space_group": "P-1", "property": "orbital make-up of the electronic states", "method": {"name": "r²SCAN+U (U = 1 eV on Cr and 1 eV on V), with Löwdin's projections of the states", "program": "our DFT code", "known_error": "In our tests on eleven compounds of Cr to Ni, VASP's U, which acts on other orbitals than our DFT code's, gave the d states 1 to 9 points more of the valence edge, in one made the lowest empty state another band's, and moved the d states' centre up by up to 0.4 eV and the anion's p down by up to 0.6 in the five where those were compared, while another choice of orbitals often changes a share by 10 to 60% of itself."}, "notes": ["Our DFT code projects the states on free atoms' orbitals, made orthogonal by Löwdin's method, and our own script averages over energy, so counts and shares are approximate.", "A shell's centre is the mean energy of the middle 80% of its filled states, over all its element's atoms, and its marks are the means around their 10% and 90% points. Its count includes its share of the bonds, so a formally empty shell has one too.", "What a shell has below the lowest energy that is counted, as in the 2s bands of N, O and F, is left out, so its count can be short.", "Energies are from the valence-band top, and states are counted down to −12 eV. A shell may have gaps between its marks, so its centre is a mean and needn't be a level. Weight in a distant band can pull a mark far out, and the centre too.", "The U lowers the filled states of the shell that it acts on and raises the empty ones, so these figures depend on its size.", "The shares of the highest filled and the lowest empty state are means over any states that are degenerate with them. Those within 0.3 eV can differ, since a flatter band nearby can outweigh that state.", "The rest of the states lies in shells that aren't named, such as most elements' outer s, or in no orbital, as between the atoms. Most metals' empty p shells aren't projected on, so their neighbours' counts and shares take in part of that weight.", "The remaining notes are on the crystal's structure and ground state.", "In our tests on oxides, the gap in r²SCAN with a U missed measured ones by 0.5 eV on average, and was about as often too wide as too narrow.", "r²SCAN+U can choose the wrong magnetic order, or give one to a crystal that really has none.", "With a U, an order of the d orbitals can distort a crystal far more than it really does."], "caution": "The crystal's structure or ground state is in some doubt; see the notes after the results.", "structure": {"cell": {"a": 5.129, "b": 6.424, "c": 7.857, "alpha": 65.9, "beta": 81.44, "gamma": 72.57}, "sites": [["Cr", "2i", 0.0019, 0.2616, 0.0038], ["V", "2i", 0.4292, 0.0375, 0.7064], ["V", "2i", 0.4599, 0.5428, 0.688], ["O", "2i", 0.188, 0.5116, 0.877], ["O", "2i", 0.1959, 0.0164, 0.8884], ["O", "2i", 0.2562, 0.5888, 0.196], ["O", "2i", 0.2632, 0.0904, 0.203], ["O", "2i", 0.337, 0.8755, 0.6078], ["O", "2i", 0.3733, 0.3499, 0.5838]], "relaxed_in": "r²SCAN+U (U = 1 eV on Cr and 1 eV on V)", "starting_structure": "a calculated one from the Alexandria database"}, "values": {"filled_shells": {"Cr 3d": {"electrons_per_atom": 4.0, "centre_eV": -2.98, "lower_mark_eV": -5.7, "upper_mark_eV": -0.9}, "V 3d": {"electrons_per_atom": 3.0, "centre_eV": -4.51, "lower_mark_eV": -6.3, "upper_mark_eV": -0.8}, "O 2p": {"electrons_per_atom": 4.8, "centre_eV": -4.19, "lower_mark_eV": -6.1, "upper_mark_eV": -2.1}}, "shares_within_0.3_eV_of_the_valence_band_top_percent": {"V 3d": 67, "O 2p": 24, "Cr 3d": 6, "the rest": 3}, "shares_within_0.3_eV_of_the_conduction_band_bottom_percent": {"V 3d": 65, "O 2p": 19, "Cr 3d": 11, "the rest": 5}, "shares_of_the_highest_filled_state_percent": {"V 3d": 65, "O 2p": 26, "Cr 3d": 6, "the rest": 3}, "shares_of_the_lowest_empty_state_percent": {"V 3d": 64, "O 2p": 16, "Cr 3d": 14, "the rest": 5}, "other_spins_edge_below_the_valence_band_top_eV": 1.56, "other_spins_edge_above_the_conduction_band_bottom_eV": 0.23, "top_and_bottom_have_opposite_spins": false}, "ground_state": {"method": "r²SCAN+U", "program": "our DFT code", "energy_above_hull_meV_per_atom": 49, "magnetic_order": "ferromagnetic"}, "notes_on_the_results": {"notes": ["The remaining notes are on the crystal's structure and ground state.", "The crystal's relaxation began in space group C2/m with 9 atoms in the primitive cell, and didn't keep that symmetry.", "Another structure of this formula, one built by analogy with a form of CrTa₂O₆, in space group Pc, lies 19 meV per atom below the crystal.", "The electrons with a U may settle in several states, and this is the lowest that a search found in this cell."]}, "run_times": {"this_property": ["Our DFT code, r²SCAN+U single point with density of states (36 atoms, 60 k-points, 440-point k-mesh for the density of states, spin-polarised): 7.0 min on 16 vCPUs (Intel Xeon)."]}}